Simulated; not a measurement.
{"formula": "Li2InVF6", "space_group": "P1", "property": "relaxed structure and formation energy", "method": {"name": "r²SCAN+U (U = 1 eV on V)", "program": "dft", "known_error": "On oxides and halides with a U in our tests, it missed measured formation enthalpies by 0.03 eV per atom and volumes by 1% on average. Its competing phases and elements may have used any of our builds. Put on one zero, their energies agreed within 0.13 meV per atom in nine of ten, but about one magnetic run in fifty ended in another state."}, "notes": ["DFT took every step of the relaxation. No distortion of lower symmetry was looked for, except any that an order of spins or orbitals brings, so the crystal may be unstable against one.", "The hull is built from a list of measured and predicted phases of these elements, in the same method. Most of those were relaxed by a learned potential and then loosely by DFT, which in a few left the potential's cell as it was.", "The energies of the metals with a U, and of O₂, F₂ and Cl₂, each have a shift that is fitted to measured formation enthalpies.", "In our tests on fluorides of Cr and Co, the method favoured the metal's higher valence by about 0.2 eV per metal atom, which bears on the energy above the hull.", "A label such as Li1 counts that element's sites, in the structure's order.", "The formation energy is relative to bcc Li, tetragonal In, V's fitted energy and F₂'s fitted energy.", "Our list of phases has no other structure of this formula, so none was compared.", "In our tests on five chlorides and bromides, the gap in r²SCAN with a U was up to 1.5 eV too narrow. We have tested no fluoride, whose gap may be several eV too narrow.", "r²SCAN+U can choose the wrong magnetic order, or give one to a crystal that really has none."], "caution": "Some of these results are doubtful; see the notes after them.", "values": {"formation_energy_eV_per_atom": -2.877, "energy_above_hull_meV_per_atom": 72, "band_gap_eV": 1.72, "gap_is_direct": false, "least_direct_gap_eV": 1.79, "density_g_per_cm3": 3.49, "volume_Å3_per_atom": 13.98, "magnetic_order": "ferromagnetic", "kind_of_order_is_decided_in_this_method": false, "net_moment_μB_per_formula_unit": 2.0, "dimensions_of_bonding": 3, "is_polar": true, "nearest_neighbours_Å": {"Li–F": 1.81, "V–F": 1.87, "In–F": 2.59}, "neighbours": {"Li1 and Li2": "4 F at 1.81 to 1.96 Å [LiF₄, with angles of 85 to 130°]", "In": "7 F at 2.59 to 3.11 Å [2 more F at 3.24 to 3.30 Å]", "V": "6 F at 1.87 to 2.03 Å [VF₆ octahedron, angles 82 to 98°]", "F1": "2 Li at 1.89 and 1.96 Å, 1 V at 2.03 Å and 1 In at 2.80 Å", "F2": "2 Li at 1.95 Å, 1 V at 1.99 Å and 2 In at 2.72 and 3.11 Å", "F3": "1 Li at 1.91 Å, 1 V at 1.95 Å and 1 In at 2.60 Å", "F4": "1 Li at 1.81 Å, 1 V at 1.90 Å and 1 In at 2.94 Å", "F5": "1 Li at 1.82 Å, 1 V at 1.97 Å and 2 In at 2.59 and 3.05 Å", "F6": "1 Li at 1.87 Å and 1 V at 1.87 Å"}, "shortest_distances_of_other_pairs_Å": {"Li–V": 2.87, "Li–In": 3.22, "Li–Li": 3.25, "In–V": 3.48}, "lowest_mixture_of_other_formulas": [{"formula": "Li3VF6", "space_group": "C2/c", "share_of_atoms": 0.429, "formation_energy_eV_per_atom": -3.204, "structure_is_from": "the Materials Project"}, {"formula": "LiV2F6", "space_group": "P4_2/mnm", "share_of_atoms": 0.257, "formation_energy_eV_per_atom": -3.162, "structure_is_from": "the Materials Project"}, {"formula": "LiInF4", "space_group": "I4_1/a", "share_of_atoms": 0.257, "formation_energy_eV_per_atom": -2.967, "structure_is_from": "our own calculations"}, {"formula": "In", "share_of_atoms": 0.057}], "energy_above_that_mixture_meV_per_atom": 72}, "structure": {"cell": {"a": 5.314, "b": 5.733, "c": 5.793, "alpha": 63.49, "beta": 63.16, "gamma": 84.27}, "sites": [["Li", "1a", 0, 0, 0], ["Li", "1a", 0.2427, 0.4243, 0.1031], ["In", "1a", 0.2786, 0.7545, 0.4369], ["V", "1a", 0.5954, 0.1241, 0.5992], ["F", "1a", 0.3035, 0.2711, 0.8568], ["F", "1a", 0.3097, 0.8054, 0.8676], ["F", "1a", 0.3927, 0.2195, 0.366], ["F", "1a", 0.7642, -0.0019, 0.853], ["F", "1a", 0.8341, 0.9366, 0.3783], ["F", "1a", 0.8593, 0.4281, 0.3368]], "relaxed_in": "r²SCAN+U (U = 1 eV on V)", "before_relaxation": {"source": "a calculated one from the Alexandria database", "space_group": "P1", "cell": {"a": 5.45, "b": 5.81, "c": 5.902, "alpha": 63.08, "beta": 63.06, "gamma": 84.18}, "sites": [["Li", "1a", 0, 0, 0], ["Li", "1a", 0.2441, 0.4319, 0.0977], ["In", "1a", 0.2969, 0.7598, 0.4226], ["V", "1a", 0.5982, 0.1358, 0.5938], ["F", "1a", 0.3047, 0.2839, 0.8435], ["F", "1a", 0.3128, 0.8135, 0.8626], ["F", "1a", 0.404, 0.2433, 0.352], ["F", "1a", 0.7526, 0.0099, 0.8633], ["F", "1a", 0.8403, 0.9508, 0.3777], ["F", "1a", 0.8652, 0.4447, 0.3331]]}}, "notes_on_the_results": {"notes": ["The lowest orders that were compared lie within 1 meV per magnetic atom of each other, so in this method the crystal would order only below about 10 K, if at all, unless other pairs of spins couple more strongly.", "Through its 4 F, Li1 shares edges with 2 In and 1 V, and corners with 2 Li (Li–F–Li 115 to 116°), 2 In and 2 V. Through its 4 F, Li2 shares an edge with 1 In, and corners with 2 Li (Li–F–Li 115 to 116°), 2 In and 4 V. Through its 7 F, In shares a face with 1 V, edges with 3 Li and 1 V, and corners with 4 Li, 4 In and 2 V. Through its 6 F, V shares a face with 1 In, edges with 1 Li and 1 In, and corners with 6 Li and 2 In.", "The magnetic order is undecided, since the lowest states are too close to rank with confidence.", "The gap depends on the order: in r²SCAN+U and on the same k-points, another state, with opposed spins and no net moment, has a gap that is 0.08 eV wider.", "Occupations of the d shells' natural orbitals, out of 1 for each spin, with U = 1 eV on V: V, majority 0.99 × 2, 0.22, 0.17, 0.12 and minority 0.19, 0.16, 0.09, 0.07 × 2.", "The electrons with a U may settle in several states, and this is the lowest that a search found in this cell.", "The band gap is indirect, from a point near k = (0.41, 0.4, 0.76) to the zone-boundary point k = (0.5, 0, 0). Both edges of the gap belong to the majority spin. The least direct gap within one spin lies at a point near k = (0.42, 0.46, 0.74). Here k is in the reciprocal axes of the conventional cell."]}, "run_times": {"relaxation_and_ground_state": ["The learned potential PET-OMat, first guess at the structure, which DFT may not use (10 atoms): 10 s on 4 vCPUs (Intel Xeon).", "r²SCAN+U single point, 12 runs (10 atoms): from 10 s (64 k-points, light settings) to 59 s (64 k-points, spin-polarised) on 4 vCPUs (Intel Xeon), summing to 4.7 min.", "r²SCAN+U single point, 14 runs (20 atoms, 32 k-points, spin-polarised, light settings): 8 to 21 s each on 16 vCPUs, summing to 2.6 min.", "r²SCAN+U search for the lowest filling of the orbitals, 4 runs (10 atoms, 3×3×3 k-mesh, spin-polarised, light settings): 21 s to 1.9 min each on 4 vCPUs (Intel Xeon), summing to 4.5 min.", "r²SCAN+U relaxation, 9 runs (spin-polarised): from 10 s (10 atoms, 48 k-points, 5 steps) to 91 s (20 atoms, 168 k-points, 2 steps) on 16 vCPUs (Intel Xeon), summing to 6.3 min.", "r²SCAN+U single point with band energies, 2 runs (10 atoms, 294 k-points, spin-polarised): 18 s (bands at 31 k-points) and 24 s (bands at 247 k-points) on 16 vCPUs.", "Together these used 3.2 vCPU-hours."]}}